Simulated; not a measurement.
{"formula": "Bi2TeS2", "space_group": "R3m", "property": "refractive index and optical absorption", "method": {"name": "r²SCAN with spin–orbit coupling, by independent particles, with the shift that would give HSE06's gap without the coupling, and without excitons, local fields or phonons", "program": "dft", "known_error": "In our tests it missed 15 measured gaps of compounds of Tl, Pb or Bi by 0.4 eV on average, mostly too low, and eight refractive indices were 4% too high."}, "notes": ["Each transition is smeared by 0.1 eV, which limits how well an onset is placed.", "The remaining notes are on the crystal's structure and ground state.", "The ground state's two gaps alone don't show whether spin–orbit coupling has inverted the bands.", "Without spin–orbit coupling, the gap in r²SCAN+rVV10 of a compound of Pb, Bi or Po can be far wider than the real one, as it is in PbTe and Bi₂Te₃.", "With spin–orbit coupling a gap in r²SCAN+rVV10 is usually too narrow, unless the bands are inverted, so it needn't be nearer the real one than the gap without."], "caution": "Some of these results are doubtful; see the notes after them.", "structure": {"cell": {"a": 4.135, "c": 29.172}, "sites": [["Bi", "3a", 0, 0, 0], ["Bi", "3a", 0, 0, 0.2097], ["Te", "3a", 0, 0, 0.3957], ["S", "3a", 0, 0, 0.6035], ["S", "3a", 0, 0, 0.829]], "relaxed_in": "r²SCAN+rVV10", "starting_structure": "a calculated one, made by putting other elements into a structure from the Materials Project or the Crystallography Open Database and relaxing it with the learned potential PET-OMat"}, "values": {"refractive_index_at_long_wavelengths": 4.56, "electronic_permittivity": 20.8, "refractive_index_at_589_nm": 4.99, "birefringence_at_long_wavelengths": 0.729, "birefringence_at_589_nm": 0.002, "abbe_number": null, "onset_of_direct_absorption_at_1_per_μm_eV": 0.47, "onset_above_band_gap_eV": 0.07, "onset_of_direct_absorption_at_10_per_μm_eV": 1.3, "direct_absorption_at_589_nm_per_μm": 45, "efficiency_of_an_ideal_solar_cell_0.5_μm_thick_by_direct_absorption_percent": 9.7}, "ground_state": {"method": "r²SCAN+rVV10", "program": "dft", "energy_above_hull_meV_per_atom": 21, "magnetic_order": "none"}, "notes_on_the_results": {"notes": ["Every transition is moved up by 0.20 eV, which without the coupling would make the least direct gap 1.15 eV, as in HSE06. The coupling narrows r²SCAN's least direct gap by 0.75 eV, to 0.21 eV, which the shift makes 0.41 eV. It narrows r²SCAN's band gap by 0.75 eV, and the same change turns the 1.15 eV in HSE06 into 0.41 eV.", "Some polarisation reaches 1 per μm at 0.44 eV, and at 0.75 eV all of them do, a spread of 0.31 eV. By axis, it is first reached at 0.44 eV across c and 0.75 eV along c.", "Up to 7 eV, the mean ε₂, smoothed, has a peak of 26 at 2.7 eV.", "Light of 589 nm lies above the direct gap, so the index there is the real part of a complex one, which we haven't tested and which can change fast with the wavelength. The mean index doesn't rise from 656 nm to 486, where it is 5.12 and 4.47, so it has no Abbe number.", "Sunlight (AM1.5G) offers 66.9 mA/cm² above the band gap of 0.41 eV, of which a film 500 nm thick on a mirror, with no reflection at its front, absorbs 65.5. With only the radiative loss of a perfect absorber with that gap, a film's efficiency would be 9.7%.", "Without the coupling, by the same functional and shift, absorption would reach 1 per μm at 1.30 eV, which is 0.15 eV above its band gap of 1.15 eV; the spread between polarisations would be 0.08 eV; at 589 nm the absorption would be 18 per μm and the index 5.13; a film's efficiency would be 29.4%.", "Local fields would lower the index and the absorption most for light polarised perpendicular to its layers. In our tests on four layered semiconductors, that index less the one within the layers was 0.2 to 0.6 too high, so a large birefringence may be half the real one, and a small one many times too small or of the wrong sign. The coupling could be strong enough here to have inverted the bands, which this crystal's symmetry wouldn't show. If it has, this isn't an ordinary insulator's spectrum."]}, "run_times": {"this_property": ["r²SCAN single point, 2 runs (5 atoms): 3 s (100 k-points) and 5 s (338 k-points) on 4 vCPUs (AMD EPYC).", "r²SCAN single point with band energies, 2 runs (5 atoms, 200 k-points): 4 s (bands at 7 k-points) and 10 s (bands at 104 k-points) on 4 vCPUs (AMD EPYC).", "HSE06 single point with band energies (5 atoms, 121 k-points, bands at 4 k-points): 77 s on 16 vCPUs (AMD EPYC).", "r²SCAN+SOC single point with band energies (5 atoms, 121 k-points, with a search for the band edges over many further k-points): 62 s on 16 vCPUs (AMD EPYC).", "r²SCAN+SOC ground state and band symmetries (5 atoms, 6×6×6 k-mesh): 22 s on 16 vCPUs (AMD EPYC).", "r²SCAN+SOC single point with independent-particle optics (5 atoms, 256 k-points, 16,384-point k-mesh for the optics, 54 empty bands): 13 min on 16 vCPUs (AMD EPYC).", "r²SCAN single point with independent-particle optics (5 atoms, 256 k-points, 16,384-point k-mesh for the optics, 27 empty bands): 87 s on 16 vCPUs (AMD EPYC).", "r²SCAN single point with independent-particle optics (5 atoms, 338 k-points, 27 empty bands): 8.6 min on 4 vCPUs (AMD EPYC).", "Together these used 5.1 vCPU-hours."]}}